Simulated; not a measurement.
{"formula": "Ag", "space_group": "Fm-3m", "property": "sound speeds, the Debye temperature, and rough estimates of the thermal conductivity", "method": {"name": "Christoffel's equation for sound, starting from the crystal as relaxed in r²SCAN", "program": "VASP 6.6.1", "run_in": "r²SCAN", "by_quantity": ["Debye temperature, longitudinal speed of sound, transverse speed of sound: r²SCAN, from the elastic constants"], "in_general": "The elastic constants, from strained cells in the ground state's own method, give the speeds and the Debye temperature. Cahill's model gives the conductivity of a glass, and Slack's formula a rough one for the crystal, with no scattering calculated and the anharmonicity guessed from Poisson's ratio. In our test on 51 measured crystals, with r²SCAN's elastic constants, Slack's was typically off by a factor of 2.6, either way. The ground state's own program gives the stresses. Our own scripts fit the elastic constants to them, and apply the published formulas."}, "values": {"longitudinal_sound_speed_of_a_polycrystal_in_km/s": 3.71, "shear_sound_speed_of_a_polycrystal_in_km/s": 1.68, "Debye_mean_of_the_sound_speeds_in_km/s": 1.87, "highest_sound_speed_in_any_direction_in_km/s": 3.97, "lowest_sound_speed_in_any_direction_in_km/s": 1.22, "acoustic_impedance_of_a_polycrystal_in_MRayl": 38.4, "Debye_temperature_from_the_elastic_constants_in_K": 215, "least_lattice_thermal_conductivity_at_300_K_by_Cahill's_model_in_W/(m_K)": 0.56, "lattice_thermal_conductivity_at_300_K_by_Slack's_formula_in_W/(m_K)": null}, "structure": {"cell": {"a": 4.106}, "sites": [["Ag", "4a", 0, 0, 0]], "relaxed_in": "r²SCAN", "starting_structure": "a measured one from the Crystallography Open Database"}, "notes_on_the_results": {"notes": ["Sound, from the elastic constants by VASP's r²SCAN: in a polycrystal 3.71 km/s lengthwise and 1.68 in shear, from a bulk modulus of 103 GPa, a shear modulus of 29.3 GPa and a density of 10.35 g/cm³. Its acoustic impedance is 38.4 MRayl.", "The three waves' speeds in km/s are 3.46, 2.08 and 2.08 along a. Over all directions they range from 1.22 to 3.97.", "Debye temperature: 215 K, from a mean speed of 1.87 km/s, which is over the single crystal's directions and weights the slowest waves most.", "Cahill's model gives 0.56 W/(m K) at 300 K for the conductivity that its lattice would have as a glass, which is roughly the least that it could have.", "In r²SCAN it is a metal, whose electrons carry and scatter heat, so Slack's estimate is left out."]}, "run_times": {"this_calculation": ["The learned potential PET-OMat, finite-difference Hessian to precondition DFT's relaxation, 2 runs (1 atom): 1 s each on 4 vCPUs (AMD EPYC).", "VASP, r²SCAN relaxation in a fixed cell for the elastic constants, 2 runs (1 atom, 28×28×28 k-mesh, 1 step): 3.0 to 3.1 min each on 16 vCPUs (AMD EPYC).", "Together these used 97 vCPU-minutes."]}}